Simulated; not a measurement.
{"material": "amorphous Si₆₃Al₃₇ oxide", "family": "silicate glasses and oxynitrides", "design": {"base": "Al", "second": "Si", "second_percent": 63, "third": null, "third_percent": 0, "fourth": null, "fourth_percent": 0, "nitrogen": 0}, "nominal_atomic_percent": {"Al": 13.14, "O": 64.48, "Si": 22.38}, "method": "One cell of this glass, which learned potentials quenched from the melt and DFT then relaxed. One cell's values scatter about the glass's. Springs kept the hot anions from pairing. So fast a quench leaves more disorder than a real glass has, and the composition may really crystallise or unmix. VASP then calculated the cells in r²SCAN+rVV10 at one k-point, without spin. A cell counts as relaxed if no force is over 0.15 eV/Å. A learned potential proposes how the ions follow a strain or a field, and directions in which it slides are pinned. That can leave one cell's modulus a fifth too high. The moduli are Voigt's averages, an upper bound. Neighbours are counted within 1.32 times the cation's usual distance to its three nearest anions, and their means are over the cations. The mean bond length averages each kind of bond's median. The formation energy is from the elements' crystals and molecules, whose runs had their own cutoff and k-meshes, with no correction. The electrons' responses are plain r²SCAN's. The spectrum is of independent electrons on a finer mesh, with the empty bands raised by HSE06's shift. Tauc's line is fitted where α is 30,000 to 200,000 per cm, and no gap is given where it ends well below the cells' lowest transitions. The index is at 633 nm, from ε∞ in a finite field, with that spectrum's dispersion.", "check_against_measurements": {"summary": "Against measurements on dense films and bulk glasses of oxides and oxynitrides, this method's mean error, and its root-mean-square error in a change, were: density 1% low and 5% (45 cases); Young's modulus 18% low and 21% (29 cases); index 1% high and 3% (34 cases); dielectric constant κ 3% low and 37% (76 cases); Tauc gap 13% low and 23% (31 cases, and 1 with no value). Over amorphous materials of all sorts, they were 1% high and 2% for 50 bond lengths, and 1% high and 13% for 53 coordination numbers. No formation energy or thermal conductivity was compared.", "properties": {"density": {"bar": "met", "least_change_taken_as_resolved": "12%"}, "Young's modulus": {"bar": "missed, with an error in a change of 21% (23% among films), against a bar of 11% and 64% for predicting no change", "least_change_taken_as_resolved": "26%"}, "refractive index": {"bar": "missed, with an error in a change of 4.1% among films, against a bar of 3.5% and 19% for predicting no change", "least_change_taken_as_resolved": "7%"}, "dielectric constant κ": {"bar": "missed, with an error in a change of 37% (45% among films), against a bar of 15% and 90% for predicting no change", "least_change_taken_as_resolved": "57%"}, "Tauc gap": {"bar": "missed, with an error in a change of 23%, against a bar of 9% and 39% for predicting no change", "least_change_taken_as_resolved": "26%"}, "mean bond length": {"bar": "missed, with an error in a change of 2.7% among films, against a bar of 2% and 22% for predicting no change", "least_change_taken_as_resolved": "4%"}, "mean coordination number": {"bar": "missed, with an error in a change of 13% (15% among films), against a bar of 10% and 69% for predicting no change", "least_change_taken_as_resolved": "17%"}}}, "atoms_in_the_cell": {"Al": 12, "O": 62, "Si": 22}, "density_g_per_cm3": 2.429, "youngs_modulus_gpa": 84.856, "mean_coordination": 4.176, "mean_bond_length_angstrom": 1.69, "formation_energy_ev_per_atom": -2.981, "static_dielectric_constant": 4.755, "refractive_index": 1.519, "tauc_gap_ev": 6.427, "bulk_modulus_gpa": 50.029, "shear_modulus_gpa": 34.854, "electronic_dielectric_constant": 2.279, "hse06_gap_between_levels_at_gamma_ev": 5.63, "failures": [], "structure_from_the_learned_potential": {"cubic_cell_side_angstrom": 11.013, "positions_angstrom": {"Al": [[3.326, 1.807, 6.52], [5.327, 6.568, 6.213], [5.229, 3.846, 7.338], [0.545, 3.474, 6.917], [7.571, 7.031, 3.848], [2.232, 3.553, 2.061], [0.738, 9.297, 1.723], [10.661, 4.226, 1.459], [5.445, 8.969, 5.288], [0.608, 0.81, 7.467], [4.671, 9.885, 7.806], [2.064, 10.737, 9.861]], "O": [[0.747, 4.108, 5.335], [5.817, 8.907, 9.557], [0.834, 10.756, 6.146], [8.244, 7.886, 2.446], [2.102, 1.899, 1.906], [1.067, 3.846, 0.407], [5.391, 3.639, 3.638], [1.49, 8.046, 2.62], [9.916, 5.642, 0.844], [10.379, 7.219, 6.996], [4.891, 9.202, 3.678], [10.4, 2.047, 6.868], [6.781, 3.469, 8.066], [2.858, 4.158, 3.717], [6.459, 5.115, 6.294], [4.484, 8.84, 0.912], [4.284, 2.468, 8.04], [10.039, 2.737, 1.95], [3.413, 10.818, 6.904], [7.998, 3.739, 3.182], [8.761, 9.168, 6.018], [6.593, 5.905, 3.002], [0.099, 4.763, 7.974], [4.294, 5.818, 5.005], [5.096, 2.366, 10.597], [6.158, 3.985, 1.265], [1.369, 6.402, 0.135], [8.959, 6.747, 4.851], [6.447, 7.568, 5.131], [0.974, 10.653, 2.836], [10.465, 8.236, 0.803], [5.244, 4.918, 10.041], [6.302, 10.401, 1.948], [6.228, 10.149, 6.387], [3.98, 7.121, 9.968], [9.25, 1.723, 4.322], [2.462, 9.129, 4.918], [1.654, 6.497, 4.637], [0.843, 4.662, 2.72], [4.209, 3.326, 5.882], [3.012, 1.147, 9.938], [4.663, 8.262, 6.792], [10.328, 6.781, 9.514], [3.424, 4.346, 0.829], [7.333, 0.001, 10.696], [8.25, 0.723, 6.54], [8.605, 5.485, 7.898], [8.045, 8.511, 10.783], [4.537, 5.575, 7.681], [7.947, 9.832, 8.396], [1.762, 2.237, 7.277], [5.293, 0.246, 8.793], [8.964, 10.215, 1.539], [7.795, 1.472, 2.016], [8.505, 3.465, 6.09], [10.94, 8.458, 4.734], [1.675, 10.358, 0.572], [3.688, 10.948, 2.169], [3.359, 9.506, 9.417], [2.864, 1.011, 4.944], [2.703, 4.951, 9.394], [0.657, 10.989, 8.944]], "Si": [[7.816, 10.207, 6.816], [1.412, 8.073, 4.229], [9.736, 7.887, 5.655], [2.141, 0.329, 1.96], [10.765, 6.722, 0.031], [6.571, 4.36, 2.784], [7.588, 0.077, 1.291], [4.13, 5.735, 9.215], [2.075, 4.959, 10.856], [2.318, 10.623, 5.581], [5.024, 3.836, 0.185], [7.684, 4.409, 7.123], [1.422, 4.98, 4.227], [9.059, 1.96, 5.918], [10.132, 6.033, 8.062], [4.387, 8.634, 10.334], [4.285, 4.305, 4.575], [8.812, 2.376, 2.897], [4.457, 1.488, 9.362], [4.824, 9.815, 2.218], [7.284, 9.629, 9.838], [8.808, 8.63, 1.2]]}}, "structure_relaxed_by_dft": {"cubic_cell_side_angstrom": 10.974, "positions_angstrom": {"Al": [[3.323, 1.798, 6.493], [5.299, 6.538, 6.188], [5.222, 3.829, 7.304], [0.549, 3.459, 6.913], [7.547, 7.016, 3.849], [2.209, 3.547, 2.041], [0.743, 9.262, 1.728], [10.6, 4.204, 1.451], [5.417, 8.936, 5.282], [0.602, 0.801, 7.451], [4.632, 9.837, 7.794], [2.043, 10.687, 9.833]], "O": [[0.741, 4.069, 5.323], [5.795, 8.86, 9.526], [0.82, 10.715, 6.123], [8.228, 7.885, 2.47], [2.101, 1.896, 1.886], [1.053, 3.838, 0.404], [5.38, 3.624, 3.603], [1.527, 8.008, 2.597], [9.861, 5.625, 0.841], [10.377, 7.224, 6.967], [4.871, 9.152, 3.674], [10.366, 2.036, 6.863], [6.772, 3.456, 8.043], [2.838, 4.135, 3.694], [6.434, 5.092, 6.266], [4.459, 8.786, 0.918], [4.285, 2.45, 8.007], [10.011, 2.696, 1.928], [3.398, 10.786, 6.88], [7.995, 3.751, 3.169], [8.731, 9.141, 5.974], [6.563, 5.907, 2.992], [0.101, 4.757, 7.957], [4.275, 5.8, 4.967], [5.078, 2.344, 10.577], [6.161, 4.002, 1.238], [1.364, 6.39, 0.14], [8.937, 6.702, 4.842], [6.429, 7.54, 5.138], [0.972, 10.613, 2.847], [10.431, 8.212, 0.821], [5.214, 4.882, 9.968], [6.288, 10.337, 1.933], [6.2, 10.118, 6.364], [3.946, 7.082, 9.934], [9.223, 1.714, 4.309], [2.463, 9.086, 4.911], [1.641, 6.466, 4.636], [0.816, 4.647, 2.712], [4.202, 3.308, 5.852], [2.996, 1.132, 9.892], [4.638, 8.228, 6.785], [10.292, 6.791, 9.482], [3.413, 4.345, 0.817], [7.306, 0.015, 10.65], [8.211, 0.73, 6.52], [8.574, 5.506, 7.865], [8.021, 8.486, 10.755], [4.502, 5.55, 7.627], [7.927, 9.78, 8.36], [1.763, 2.22, 7.265], [5.283, 0.226, 8.772], [8.943, 10.204, 1.537], [7.732, 1.482, 2.026], [8.494, 3.469, 6.068], [10.898, 8.433, 4.674], [1.673, 10.314, 0.578], [3.688, 10.914, 2.165], [3.342, 9.465, 9.381], [2.852, 1.01, 4.914], [2.67, 4.918, 9.337], [0.631, 10.935, 8.924]], "Si": [[7.787, 10.17, 6.787], [1.419, 8.036, 4.206], [9.714, 7.864, 5.623], [2.137, 0.329, 1.964], [10.72, 6.707, 0.04], [6.562, 4.362, 2.762], [7.558, 0.089, 1.286], [4.094, 5.708, 9.159], [2.063, 4.947, 10.809], [2.305, 10.585, 5.556], [5.014, 3.826, 0.178], [7.669, 4.408, 7.102], [1.406, 4.951, 4.215], [9.034, 1.959, 5.903], [10.107, 6.041, 8.034], [4.366, 8.588, 10.304], [4.269, 4.285, 4.542], [8.783, 2.367, 2.886], [4.448, 1.474, 9.332], [4.808, 9.766, 2.215], [7.258, 9.597, 9.803], [8.782, 8.616, 1.211]]}}, "run_times": ["melt and quench on the learned potential PET-MAD-S 1.6 (with VASP's single points, to correct its pressure), 5 runs (96 to 104 atoms): 5,794 to 7,646 s each on 4 vCPUs (AMD EPYC).", "r²SCAN+rVV10 relaxation in VASP, 6 runs (96 to 104 atoms): 206 to 444 s each on 16 vCPUs (AMD EPYC, Intel Xeon).", "r²SCAN response to a field in VASP, 4 runs (96 to 104 atoms): 847 to 1,836 s each on 16 vCPUs (AMD EPYC, Intel Xeon).", "r²SCAN+rVV10 force constants in VASP, 4 runs (96 to 104 atoms): 423 to 668 s each on 16 vCPUs (AMD EPYC, Intel Xeon).", "r²SCAN+rVV10 elastic constants in VASP, 6 runs (96 to 104 atoms): 647 to 1,533 s each on 16 vCPUs (AMD EPYC, Intel Xeon).", "HSE06 levels in VASP, 4 runs (96 to 104 atoms): 106 to 157 s each on 16 vCPUs (AMD EPYC, Intel Xeon).", "r²SCAN optical spectrum in VASP, 4 runs (96 to 104 atoms): 312 to 807 s each on 16 vCPUs (AMD EPYC, Intel Xeon).", "r²SCAN response to a field in VASP (again, by damped steps, as the Born charges had missed their sum rule), 2 runs (96 to 101 atoms): 926 to 1,454 s each on 16 vCPUs (AMD EPYC, Intel Xeon).", "melt and quench on the learned potential PET-MAD-S 1.6 (101 atoms): 3,654 s on 4 vCPUs (Intel Xeon)."]}